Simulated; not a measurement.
{"material": "ZrGe₂ on c-BN(001)", "family": "contacts to nitride semiconductors", "design": {"semiconductor": "c-BN", "face": "(001)", "contact": "ZrGe2"}, "name": "ZrGe₂ on c-BN(001)", "semiconductor": "c-BN", "semiconductor_face": "(001)", "contact": "ZrGe2", "contact_structure": "C49", "contact_space_group": "Cmcm", "spin": "none, so any magnetic order is left out", "terminating_element": null, "segregated_element": null, "method": "Periodic cells of alternating semiconductor and contact, each with two interfaces and its own orientation of the contact, which takes the strain. The learned potential PET-MAD chose each cell's endings and arrangement. Our DFT code then relaxed all but the semiconductor's middle in r²SCAN (PAW, 480 eV). A barrier joins r²SCAN's Fermi level to the bulk's HSE06 band edges through the electrostatic potential in that middle, with spin–orbit coupling in the valence edge. It and the interface energy are means of the cell's two interfaces. The interface energy is against the bulk semiconductor and the strained contact, whose strain energy is the learned potential's, at the chemical potentials given, which are in the middle of any range that is left free, and against the pure element for any added atoms. That with no reservoir has each cell at the potentials that favour it least, of those that the two crystals allow. A relaxation has settled once its forces are under 0.12 eV/Å and the next step promises under 0.03 eV, or once they are under 0.35 eV/Å and two steps have gained under 0.03 eV.", "check_against_measurements": {"summary": "This method failed its comparison with measurements on such contacts. Against published electron barriers of 13 contacts on GaN and AlN, it was 1.16 eV off (root mean square), though studies of n-type and p-type layers differ by more than that among themselves. Within one study, the difference between two contacts was 1.00 eV off, which is worse than the 0.42 eV of predicting none. AlGaN₂, BN, most compounds and interface energies are unchecked. That comparison came before the search was made to favour stoichiometric faces, and a rerun of most of its cases was still worse than predicting none. The calculated gaps of GaN and AlN are 3.15 and 5.61 eV, against a measured 3.43 (Liu et al., MRS Proceedings) and 6.02 (Physical Review B 82, 075208, 2010). So these values are this method's, and aren't known to be a real contact's.", "properties": {}}, "notes": ["with one cell, the barrier is that of the arrangement found, and another search could give a different one", "every interface is clean and at 0 K; the search lets the outer 3 to 4 Å of each crystal mix, which for a reactive metal can take up most or all of the contact, as that may be only 11 Å thick", "the search is short and can miss the lowest arrangement, and the barriers have no image lowering or band bending", "the k-mesh is shifted to leave out the zone's centre, so states at a band's very edge aren't sampled; a negative barrier means that the Fermi level lies in the band, and its size is rough", "VASP supplied the band edges' small steps from the k-mesh to the true extrema, and the spin–orbit shift", "in choosing the cells, any more or less N than a stoichiometric face has was priced at whichever end of the semiconductor's range of chemical potentials favours it least"], "electron_barrier_eV": 2.93, "hole_barrier_eV": 2.86, "hse06_band_gap_eV": 5.78, "interface_energy_J_per_m2": 2.69, "interface_energy_with_no_reservoir_J_per_m2": 4.08, "values_are": "means over the cells", "cells_without_a_result": 0, "barrier_standard_error_eV": 0.27, "barrier_standard_error_is": "from the 0.27 eV by which such a contact's cells usually scatter", "chemical_potentials_against_the_elements_eV": {"B": -1.32, "N": -1.32, "Zr": -0.94, "Ge": -0.47}, "cells": [{"contact_face": "(010)", "contact_strains_percent": [-4.2, -5.2], "area_angstrom2": 26.1, "formula": "B36Ge12N38Zr8", "electron_barrier_eV": 2.93, "hole_barrier_eV": 2.86, "interface_energy_J_per_m2": 2.69, "k_mesh": [6, 6, 1], "largest_force_eV_per_angstrom": 0.212, "relaxation_settled": true, "thickest_mixed_layer_angstrom": 0.0, "contact_atoms": 20, "contact_atoms_over_3.6_angstrom_from_the_semiconductors": 10, "structure_from_the_learned_potential": {"lattice_angstrom": [[5.11, 0.0, 0.0], [0.0, 5.11, 0.0], [-2.557, 2.558, 31.306]], "species": ["Ge", "Ge", "Ge", "Ge", "Zr", "Zr", "N", "N", "N", "B", "B", "B", "B", "N", "N", "N", "N", "B", "B", "B", "B", "N", "N", "N", "N", "B", "B", "B", "B", "N", "N", "N", "N", "B", "B", "B", "B", "N", "N", "N", "N", "B", "B", "B", "B", "N", "N", "N", "N", "B", "B", "B", "B", "N", "N", "N", "N", "B", "B", "B", "B", "N", "N", "N", "N", "B", "B", "B", "B", "N", "N", "N", "N", "B", "B", "B", "B", "N", "N", "N", "Zr", "Zr", "Ge", "Ge", "Ge", "Ge", "Zr", "Zr", "Ge", "Ge", "Ge", "Ge", "Zr", "Zr"], "cartesian_positions_angstrom": [[3.84, -0.001, -11.704], [1.284, 2.553, -11.7], [1.284, -0.002, -11.671], [3.841, 2.554, -11.613], [2.496, 3.871, -9.388], [0.061, 1.243, -9.384], [3.834, -0.001, -8.136], [1.281, 2.555, -8.119], [1.28, 0.001, -8.103], [2.559, 0.064, -7.259], [5.109, 5.048, -7.258], [2.4, 2.554, -7.149], [0.154, 2.557, -7.154], [5.111, 1.27, -6.315], [2.556, 3.839, -6.314], [5.097, 3.815, -6.312], [2.568, 1.294, -6.312], [3.824, 3.824, -5.409], [3.844, 1.288, -5.409], [1.28, 3.837, -5.392], [1.277, 1.275, -5.393], [3.833, 5.111, -4.517], [1.277, 2.555, -4.51], [1.277, 0.0, -4.51], [3.832, 2.555, -4.507], [2.557, 2.555, -3.602], [2.56, 0.001, -3.605], [5.109, 2.556, -3.602], [5.107, 0.0, -3.604], [2.555, 3.832, -2.71], [2.555, 1.278, -2.71], [5.11, 3.832, -2.71], [5.11, 1.278, -2.71], [3.832, 1.278, -1.807], [3.832, 3.832, -1.807], [1.278, 1.278, -1.807], [1.278, 3.832, -1.807], [3.832, 2.555, -0.903], [3.832, 5.11, -0.903], [1.278, 2.555, -0.903], [1.278, 5.11, -0.903], [0.0, 0.0, 0.0], [0.0, 2.555, 0.0], [2.555, 0.0, 0.0], [2.555, 2.555, 0.0], [0.0, 1.278, 0.903], [0.0, 3.832, 0.903], [2.555, 1.278, 0.903], [2.555, 3.832, 0.903], [1.278, 3.832, 1.807], [1.278, 1.278, 1.807], [3.832, 3.832, 1.807], [3.832, 1.278, 1.807], [1.278, 5.11, 2.71], [1.278, 2.555, 2.71], [3.832, 5.11, 2.71], [3.832, 2.555, 2.71], [2.555, 2.555, 3.603], [2.556, 0.003, 3.603], [0.001, 2.552, 3.605], [0.0, 0.005, 3.605], [2.554, 1.279, 4.508], [5.11, 3.832, 4.509], [2.555, 3.834, 4.511], [-0.0, 1.278, 4.518], [3.836, 3.831, 5.393], [1.274, 3.835, 5.393], [3.824, 1.288, 5.409], [1.287, 1.27, 5.41], [3.816, 0.014, 6.312], [1.295, 2.544, 6.313], [3.84, 2.556, 6.315], [1.271, 0.001, 6.315], [2.558, 4.952, 7.15], [2.554, 2.711, 7.155], [0.063, 2.554, 7.259], [5.05, 0.003, 7.259], [0.001, 3.834, 8.103], [2.556, 3.836, 8.122], [5.109, 1.278, 8.138], [1.237, 5.056, 9.392], [3.872, 2.624, 9.392], [2.562, 1.281, 11.607], [0.004, 3.836, 11.668], [2.559, 3.838, 11.704], [0.006, 1.282, 11.707], [3.835, 0.008, 13.897], [1.285, 2.557, 13.898], [1.281, 0.004, 14.793], [3.839, 2.563, 14.792], [2.559, 3.832, 16.517], [0.001, 1.279, 16.517], [0.004, 3.835, 17.412], [2.555, 1.277, 17.412]]}, "structure_relaxed_in_r2scan": {"lattice_angstrom": [[5.11, 0.0, 0.0], [0.0, 5.11, 0.0], [-2.552, 2.567, 31.227]], "species": ["Ge", "Ge", "Ge", "Ge", "Zr", "Zr", "N", "N", "N", "B", "B", "B", "B", "N", "N", "N", "N", "B", "B", "B", "B", "N", "N", "N", "N", "B", "B", "B", "B", "N", "N", "N", "N", "B", "B", "B", "B", "N", "N", "N", "N", "B", "B", "B", "B", "N", "N", "N", "N", "B", "B", "B", "B", "N", "N", "N", "N", "B", "B", "B", "B", "N", "N", "N", "N", "B", "B", "B", "B", "N", "N", "N", "N", "B", "B", "B", "B", "N", "N", "N", "Zr", "Zr", "Ge", "Ge", "Ge", "Ge", "Zr", "Zr", "Ge", "Ge", "Ge", "Ge", "Zr", "Zr"], "cartesian_positions_angstrom": [[3.833, -0.006, -11.682], [1.28, 2.549, -11.679], [1.278, -0.006, -11.665], [3.834, 2.549, -11.614], [2.479, 3.87, -9.355], [0.08, 1.23, -9.356], [3.834, -0.002, -8.15], [1.279, 2.551, -8.146], [1.281, -0.004, -8.111], [2.564, 0.06, -7.256], [5.107, 5.039, -7.259], [2.449, 2.544, -7.174], [0.112, 2.556, -7.171], [5.114, 1.264, -6.318], [2.551, 3.834, -6.319], [5.102, 3.807, -6.319], [2.566, 1.294, -6.319], [3.821, 3.824, -5.424], [3.845, 1.278, -5.424], [1.281, 3.834, -5.407], [1.276, 1.269, -5.406], [3.834, 5.107, -4.519], [1.282, 2.553, -4.512], [1.274, -0.005, -4.513], [3.834, 2.551, -4.518], [2.562, 2.554, -3.61], [2.555, -0.0, -3.612], [5.108, 2.555, -3.612], [5.108, -0.0, -3.608], [2.555, 3.832, -2.71], [2.555, 1.278, -2.71], [5.11, 3.832, -2.71], [5.11, 1.278, -2.71], [3.832, 1.278, -1.807], [3.832, 3.832, -1.807], [1.278, 1.278, -1.807], [1.278, 3.832, -1.807], [3.832, 2.555, -0.903], [3.832, 5.11, -0.903], [1.278, 2.555, -0.903], [1.278, 5.11, -0.903], [0.0, 0.0, 0.0], [0.0, 2.555, 0.0], [2.555, 0.0, 0.0], [2.555, 2.555, 0.0], [0.0, 1.278, 0.903], [0.0, 3.832, 0.903], [2.555, 1.278, 0.903], [2.555, 3.832, 0.903], [1.278, 3.832, 1.807], [1.278, 1.278, 1.807], [3.832, 3.832, 1.807], [3.832, 1.278, 1.807], [1.278, 5.11, 2.71], [1.278, 2.555, 2.71], [3.832, 5.11, 2.71], [3.832, 2.555, 2.71], [2.554, 2.549, 3.611], [2.556, -0.0, 3.612], [0.0, 2.553, 3.611], [0.0, 0.001, 3.612], [2.555, 1.275, 4.517], [5.111, 3.831, 4.515], [2.558, 3.829, 4.515], [0.003, 1.278, 4.523], [3.839, 3.832, 5.413], [1.274, 3.835, 5.412], [3.828, 1.289, 5.426], [1.285, 1.266, 5.43], [3.813, 0.012, 6.325], [1.303, 2.547, 6.325], [3.848, 2.558, 6.321], [1.27, -0.004, 6.324], [2.562, 5.003, 7.177], [2.555, 2.666, 7.175], [0.07, 2.554, 7.263], [5.046, 0.01, 7.263], [0.003, 3.837, 8.115], [2.557, 3.835, 8.151], [5.114, 1.282, 8.157], [1.238, 5.036, 9.36], [3.879, 2.64, 9.361], [2.559, 1.283, 11.613], [0.004, 3.838, 11.668], [2.559, 3.838, 11.688], [0.004, 1.284, 11.692], [3.833, 0.013, 13.908], [1.286, 2.553, 13.908], [1.279, 0.002, 14.754], [3.84, 2.565, 14.752], [2.562, 3.837, 16.481], [0.002, 1.285, 16.479], [0.011, 3.841, 17.326], [2.554, 1.28, 17.326]]}}], "notes_on_the_results": {"notes": ["the search could add or remove atoms at the chemical potentials given, as if from a reservoir, and the interface energy includes what that gained; had the two crystals been their only source, with pure elements left over, the same cells would give 4.08 J/m², or less if those elements reacted in turn"]}, "run_times": ["structure search with the learned potential PET-MAD (94 atoms): 886 s on 16 vCPUs (AMD EPYC).", "r²SCAN relaxation in our DFT code (94 atoms): 212 s on 16 vCPUs (Intel Xeon).", "r²SCAN single point in our DFT code (94 atoms): 259 s on 16 vCPUs (Intel Xeon)."]}